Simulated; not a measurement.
{"material": "monolayer WS₂ on Ir(111)", "family": "contacts to monolayer semiconductors", "design": {"channel": "WS2", "contact": "Ir", "face": null}, "system": "monolayer WS₂ on Ir(111)", "channel": "WS₂", "contact": "Ir", "contact_structure": "fcc", "contact_face": "(111)", "method": "One unstrained sheet on a slab of the contact, relaxed in r²SCAN+rVV10 by our DFT code, with 0.1 eV of Gaussian smearing, from a structure that the learned potential PET-MAD had chosen and relaxed. The free sheet's HSE06 band edges, with spin–orbit shifts from r²SCAN in VASP, are placed by the electrostatic potential at the sheet's innermost atoms. The values are the cells' weighted mean.", "check_against_measurements": {"summary": "Against published spectra of 18 monolayers on clean conductors (such as those of Bruix et al.), hole barriers were 0.20 eV off (root mean square, and 0.64 at worst), and the change from one channel to another 0.13 eV off, while three monolayer transistors' electron barriers (Xing et al. and Liu et al.) were 0.16 to 0.63 eV under the calculated ones. The change from one contact to another is much less sure: in those spectra it was 0.23 eV off, no better than predicting no change (0.20), and in devices, mostly of thicker flakes that were calculated as one sheet, it was 0.34 eV off against 0.42, a gain that rests on one laboratory's series, with only 5 of 14 large calculated changes measured at half their size or more. One more measured contact gave no result, as its relaxation didn't settle. A later comparison, with one spectrum each of MoSSe, WSSe, PtTe₂, phosphorene, arsenene and PbI₂ (such as that of Sakano et al.), was worse: their hole barriers were 0.38 eV off (0.73 for phosphorene), and a change of channel 0.41 eV, against 0.73 for predicting none. Beyond those, only the dichalcogenides of Mo and W, PtSe₂, InSe and GaSe were compared. The other properties, the metallic compounds and most of the other contacts weren't.", "properties": {"electron barrier": {"bar": "missed, with an error of 0.23 eV in a change of contact in spectra, against 0.20 for predicting no change, though it met the bar in devices and, over all the spectra, for a change of channel", "least_change_taken_as_resolved": "0.45 eV"}, "hole barrier": {"bar": "missed, with an error of 0.23 eV in a change of contact in spectra, against 0.20 for predicting no change, though it met the bar in devices and, over all the spectra, for a change of channel", "least_change_taken_as_resolved": "0.45 eV"}}, "failed": {"a barrier's change between two contacts, against spectra": "an error in a change of 0.23 eV, against a bar of 0.40 and 0.20 for predicting no change, though it beat that against devices"}}, "limits": "This is an ideal, clean and static contact to an undoped sheet, unlike a metal that is evaporated straight onto one. The free sheet's edges are moved rigidly, which leaves out the contact's screening of the gap and the mixing of their states. Barriers read from transistors can be far lower. Only pure Fe, Co and Ni have spin, and no charge density wave is looked for. The sheet can shift one thin slab's work function by up to about 0.3 eV.", "caution": "Some of these results are doubtful; see the notes after them.", "definitions": "The electron barrier is the sheet's conduction edge less the Fermi level, and the hole barrier the Fermi level less its valence edge. The spacing is between the two facing planes of atoms. The work of separation parts the two without letting either relax.", "free_sheet": {"structure": "2H", "lattice_A": [3.17, 3.17], "ionisation_energy_eV": 5.89, "electron_affinity_eV": 3.823}, "values": {"electron_barrier_eV": 0.836, "hole_barrier_eV": 1.231, "work_function_of_slab_underside_eV": 5.6, "vacuum_level_change_on_adding_sheet_eV": -0.945, "rigid_work_of_separation_J_per_m2": 1.252, "spacing_between_outer_planes_A": 2.311}, "cells": [{"contact_thickness": "4 planes", "contact_strains": [0.0127, 0.0127], "area_A2": 26.1, "weight": 0.5, "values": {"electron_barrier_eV": 0.862, "hole_barrier_eV": 1.205, "work_function_of_slab_underside_eV": 5.57, "vacuum_level_change_on_adding_sheet_eV": -0.888, "rigid_work_of_separation_J_per_m2": 1.22, "spacing_between_outer_planes_A": 2.315}, "largest_force_eV_per_A": 0.015, "structure_from_learned_potential": {"cell_A": [[0.0, 5.49, 0.0], [-4.754, -2.745, 0.0], [0.0, 0.0, 26.03]], "symbols": ["W", "S", "S", "W", "S", "S", "W", "S", "S", "Ir", "Ir", "Ir", "Ir", "Ir", "Ir", "Ir", "Ir", "Ir", "Ir", "Ir", "Ir", "Ir", "Ir", "Ir", "Ir"], "positions_A": [[-4.762, 2.747, 17.424], [-4.762, 4.555, 19.03], [-4.761, 4.655, 15.899], [-1.593, 2.747, 17.478], [-1.572, 4.588, 19.03], [-1.66, 4.538, 15.898], [-3.177, 5.492, 17.48], [-3.197, 7.334, 19.03], [-3.111, 7.282, 15.899], [0.001, 2.674, 13.563], [-2.445, 1.409, 13.562], [-0.001, 0.002, 13.444], [-2.319, -1.329, 13.562], [-3.962, 1.372, 11.332], [-1.585, 2.745, 11.332], [-3.962, -1.372, 11.332], [-1.585, 0.0, 11.332], [-3.17, 2.745, 9.157], [-0.792, 4.117, 9.157], [-3.17, 0.0, 9.157], [-0.792, 1.372, 9.157], [-2.377, -1.372, 7.0], [0.0, 0.0, 7.0], [-2.377, 1.372, 7.0], [0.0, 2.745, 7.0]]}, "structure_after_dft": {"cell_A": [[0.0, 5.49, 0.0], [-4.754, -2.745, 0.0], [0.0, 0.0, 26.03]], "symbols": ["W", "S", "S", "W", "S", "S", "W", "S", "S", "Ir", "Ir", "Ir", "Ir", "Ir", "Ir", "Ir", "Ir", "Ir", "Ir", "Ir", "Ir", "Ir", "Ir", "Ir", "Ir"], "positions_A": [[-4.754, 2.747, 17.376], [-4.757, 4.548, 18.993], [-4.75, 4.678, 15.85], [-1.585, 2.747, 17.452], [-1.558, 4.589, 18.993], [-1.674, 4.53, 15.849], [-3.169, 5.492, 17.462], [-3.193, 7.339, 18.993], [-3.084, 7.268, 15.85], [0.001, 2.67, 13.561], [-2.442, 1.411, 13.561], [0.0, 0.0, 13.455], [-2.312, -1.334, 13.562], [-3.962, 1.372, 11.348], [-1.585, 2.745, 11.348], [-3.962, -1.372, 11.348], [-1.585, 0.0, 11.348], [-3.17, 2.745, 9.181], [-0.792, 4.117, 9.181], [-3.17, 0.0, 9.181], [-0.792, 1.372, 9.181], [-2.377, -1.372, 7.023], [0.0, 0.0, 7.023], [-2.377, 1.372, 7.023], [0.0, 2.745, 7.023]]}}, {"contact_thickness": "5 planes", "contact_strains": [0.0127, 0.0127], "area_A2": 26.1, "weight": 0.5, "values": {"electron_barrier_eV": 0.81, "hole_barrier_eV": 1.257, "work_function_of_slab_underside_eV": 5.629, "vacuum_level_change_on_adding_sheet_eV": -1.003, "rigid_work_of_separation_J_per_m2": 1.284, "spacing_between_outer_planes_A": 2.308}, "largest_force_eV_per_A": 0.018, "structure_from_learned_potential": {"cell_A": [[0.0, 5.49, 0.0], [-4.754, -2.745, 0.0], [0.0, 0.0, 28.244]], "symbols": ["W", "S", "S", "W", "S", "S", "W", "S", "S", "Ir", "Ir", "Ir", "Ir", "Ir", "Ir", "Ir", "Ir", "Ir", "Ir", "Ir", "Ir", "Ir", "Ir", "Ir", "Ir", "Ir", "Ir", "Ir", "Ir"], "positions_A": [[-4.762, 2.748, 19.636], [-4.762, 4.556, 21.243], [-4.76, 4.658, 18.112], [-1.592, 2.748, 19.691], [-1.571, 4.59, 21.243], [-1.661, 4.539, 18.11], [-3.176, 5.493, 19.694], [-3.196, 7.335, 21.244], [-3.109, 7.283, 18.112], [0.002, 2.674, 15.78], [-2.442, 1.406, 15.778], [-0.0, 0.001, 15.661], [-2.319, -1.331, 15.778], [-3.962, 1.372, 13.566], [-1.585, 2.745, 13.566], [-3.962, -1.372, 13.566], [-1.585, 0.0, 13.566], [-3.17, 2.745, 11.354], [-0.792, 4.117, 11.354], [-3.17, 0.0, 11.354], [-0.792, 1.372, 11.354], [-2.377, -1.372, 9.147], [0.0, 0.0, 9.147], [-2.377, 1.372, 9.147], [0.0, 2.745, 9.147], [-1.585, 0.0, 7.0], [-3.962, -1.372, 7.0], [-1.585, 2.745, 7.0], [-3.962, 1.372, 7.0]]}, "structure_after_dft": {"cell_A": [[0.0, 5.49, 0.0], [-4.754, -2.745, 0.0], [0.0, 0.0, 28.244]], "symbols": ["W", "S", "S", "W", "S", "S", "W", "S", "S", "Ir", "Ir", "Ir", "Ir", "Ir", "Ir", "Ir", "Ir", "Ir", "Ir", "Ir", "Ir", "Ir", "Ir", "Ir", "Ir", "Ir", "Ir", "Ir", "Ir"], "positions_A": [[-4.754, 2.748, 19.581], [-4.756, 4.548, 21.198], [-4.752, 4.681, 18.055], [-1.585, 2.748, 19.659], [-1.557, 4.59, 21.198], [-1.675, 4.528, 18.054], [-3.169, 5.493, 19.667], [-3.193, 7.34, 21.198], [-3.081, 7.268, 18.054], [0.002, 2.67, 15.774], [-2.442, 1.409, 15.773], [0.0, -0.0, 15.664], [-2.313, -1.334, 15.774], [-3.962, 1.372, 13.566], [-1.585, 2.745, 13.566], [-3.962, -1.372, 13.566], [-1.585, 0.0, 13.566], [-3.17, 2.745, 11.376], [-0.792, 4.117, 11.376], [-3.17, 0.0, 11.376], [-0.792, 1.372, 11.376], [-2.377, -1.372, 9.178], [0.0, 0.0, 9.178], [-2.377, 1.372, 9.178], [0.0, 2.745, 9.178], [-1.585, 0.0, 7.033], [-3.962, -1.372, 7.033], [-1.585, 2.745, 7.033], [-3.962, 1.372, 7.033]]}}], "notes_on_the_results": {"notes": ["the sheet is chemically bound, by over 1 J/m², so mixed states may lie in its gap, and the barriers only say where the free sheet's edges would lie"]}, "run_times": ["starting structure from the learned potential PET-MAD, 2 runs (25 to 29 atoms): 32 to 34 s each on 16 vCPUs (AMD EPYC).", "r²SCAN+rVV10 relaxation in our DFT code, 2 runs (25 to 29 atoms): 55 to 68 s each on 16 vCPUs (AMD EPYC).", "r²SCAN+rVV10 single point in our DFT code, 2 runs (25 to 29 atoms): 59 to 60 s each on 16 vCPUs (AMD EPYC).", "r²SCAN+rVV10 single points on the whole and its two parts in our DFT code, 2 runs (25 to 29 atoms): 31 to 37 s each on 16 vCPUs (AMD EPYC)."]}